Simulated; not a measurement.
{"formula": "WCrIr6", "space_group": "P4/mmm", "property": "Mössbauer parameters", "of": {"nucleus": "193Ir"}, "method": {"name": "r²SCAN", "program": "dft", "known_error": "These runs use the DFT code's usual PAW data, as the ground state did."}, "notes": ["The hyperfine field rests on the calculated magnetic order, leaves out its orbital and dipolar parts, which can be as large, and isn't given as a value. It has hardly been tested at this nucleus, and may be several times off.", "Spin–orbit coupling is left out, which can move the gradients at and beside W and Ir. In our tests it moved some heavy elements' by next to nothing, and Bi's in Bi₂Se₃ by over half.", "The gradients are those of the magnetic state, whose order, uneven filling of the orbitals or slight distortion can give a site a gradient or an asymmetry that the structure's symmetry forbids.", "The remaining notes are on the crystal's structure and ground state.", "r²SCAN puts the magnetic metals Cr, Fe and Co too low in energy beside many of their compounds, so one that has been made can seem unstable, most of all where that element is among its competing phases.", "r²SCAN can give a metal moments that are too large, or that the real one lacks, and can choose the wrong order."], "caution": "Some of these results are doubtful; see the notes after them.", "structure": {"cell": {"a": 5.435, "c": 3.843}, "sites": [["W", "1a", 0, 0, 0], ["Cr", "1c", 0.5, 0.5, 0], ["Ir", "2f", 0, 0.5, 0], ["Ir", "4k", 0.2496, 0.2496, 0.5]], "relaxed_in": "r²SCAN", "starting_structure": "a calculated one from the Alexandria database"}, "values": {"sites": {"Ir1": {"isomer_shift_mm_per_s": 0.51, "quadrupole_splitting_mm_per_s": 0.49, "Vzz_1e21_V_per_m2": 3.16, "asymmetry": 0.26, "Vzz_axis": "at right angles to c (towards a neighbouring Cr)", "contact_hyperfine_field_T": null}, "Ir2": {"isomer_shift_mm_per_s": 0.51, "quadrupole_splitting_mm_per_s": -0.24, "Vzz_1e21_V_per_m2": -1.54, "asymmetry": 0.05, "Vzz_axis": "at right angles to c", "contact_hyperfine_field_T": null}}, "mean_isomer_shift_mm_per_s": 0.51}, "ground_state": {"method": "r²SCAN", "program": "dft", "energy_above_hull_meV_per_atom": 2, "magnetic_order": "ferromagnetic"}, "notes_on_the_results": {"notes": ["The parameters are for atoms at rest. Velocities are for the γ ray of 73 keV. The splitting has the sign of eQVzz, for the ground level's tabulated quadrupole moment Q of +751 mb (Stone, IAEA, INDC(NDS)-0833, 2021). A site's number counts its element's sites in the structure's order.", "At Ir1, a coarser mesh of k-points changes the quadrupole splitting by 0.03 mm/s.", "At Ir1 the calculation gives a contact hyperfine field of −29.8 T, counted as positive along the crystal's net spin moment.", "At Ir2 the calculation gives a contact hyperfine field of −27.6 T, counted as positive along the crystal's net spin moment.", "By Löwdin's projections in the DFT code, Ir1's d orbitals hold 7.88 electrons, and dxy + dx²−y² − (dxz + dyz)/2 − dz² is −0.05, with z along the axis of Vzz; Ir2's d orbitals hold 7.88 electrons, and dxy + dx²−y² − (dxz + dyz)/2 − dz² is +0.03, with z along the axis of Vzz. These counts move charge from anions to cations, so they compare only between sites with like neighbours, and to about 0.03 electron. A positive imbalance makes Vzz more positive, but uneven p orbitals, which aren't counted, often outweigh it.", "The isomer shift is against Ir metal, from the density at the nucleus by a straight line that is fitted to the measured shifts of 7 sites. So few sites make the known error itself unsure, and five of them are complex ions, which we calculated in salts of our own choice."]}, "run_times": {"this_property": ["r²SCAN single point with electric field gradients (8 atoms, 3,388 k-points, spin-polarised): 36 s on 16 vCPUs (AMD EPYC).", "r²SCAN single point with electric field gradients on a coarser k-mesh as a check (8 atoms, 1,620 k-points, spin-polarised): 2.1 min on 4 vCPUs (Intel Xeon).", "r²SCAN single point (8 atoms, 784 k-points, spin-polarised): 61 s on 4 vCPUs (AMD EPYC).", "Together these used 22 vCPU-minutes."]}}